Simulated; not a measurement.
{"series": "The Σ43 (335)[1-10] symmetric tilt boundary in fcc crystals", "what_changes": "the crystal", "about": "These values are gathered from the members' own records, and the series may have further members that aren't given here. A pair of members is compared in the methods that have both. The methods disagree on it if two put it in opposite orders, each by more than any stated margin, and it's otherwise too close to tell if one is within that margin. Signs are counted likewise. A percentage is null where the mean size is within the margin. Agreement between methods doesn't show that they're right.", "quantities": [{"quantity": "the boundary's energy, in J/m²", "methods_and_checks": [{"for": ["Ag", "Al", "Au", "Cu", "Ir", "Rh"], "about": "DFT at 0 K in the DFT code, on the lowest form that a search with potentials found, but for any that was set aside. r²SCAN relaxed it, and PBEsol and RPBE are single points, scaled to their own bulk volumes. The parted faces keep the boundary's repeat, with no larger reconstruction, and may keep part of the boundary. This sort missed its lab check, of clean boundaries in metals. The median of three of our higher-energy boundaries stood for a polycrystal. The energies were measured hot, and ours are at 0 K. Works of separation are unchecked."}, {"for": ["Ni", "Pd", "Pt"], "about": "DFT at 0 K in the DFT code, on the lowest form that a search with potentials found, but for any that was set aside. The parted faces keep the boundary's repeat, with no larger reconstruction, and may keep part of the boundary. This sort missed its lab check, of clean boundaries in metals. The median of three of our higher-energy boundaries stood for a polycrystal. The energies were measured hot, and ours are at 0 K. Works of separation are unchecked."}], "members": [{"member": "Ag", "note": "A lower candidate was set aside, since its grains had distorted to their middles or its relaxation hadn't ended. The grains are distorted even in their middles (an atom's neighbours lie up to 0.17 Å from their places), so the two boundaries interact. ", "r²SCAN": 0.387, "PBEsol": 0.471, "RPBE": 0.307}, {"member": "Al", "r²SCAN": 0.563, "PBEsol": 0.465, "RPBE": 0.417}, {"member": "Au", "note": "A lower candidate was set aside, since its grains had distorted to their middles or its relaxation hadn't ended. With all its atoms free, the cleaved cell's thin grains or its second boundary changed, and r²SCAN's work of separation was 1.52 J/m². So the half of it around that boundary was held, which can leave the work a few per cent high.", "r²SCAN": 0.295, "PBEsol": 0.399, "RPBE": 0.244}, {"member": "Cu", "note": "With all its atoms free, the cleaved cell's thin grains or its second boundary changed, and r²SCAN's work of separation was 2.59 J/m². So the half of it around that boundary was held, which can leave the work a few per cent high. The grains are distorted even in their middles (an atom's neighbours lie up to 0.14 Å from their places), so the two boundaries interact. ", "r²SCAN": 0.699, "PBEsol": 0.719, "RPBE": 0.56}, {"member": "Ir", "note": "The grains are distorted even in their middles (an atom's neighbours lie up to 0.13 Å from their places), so the two boundaries interact. ", "r²SCAN": 1.444, "PBEsol": 1.533, "RPBE": 1.306}, {"member": "Ni"}, {"member": "Pd"}, {"member": "Pt"}, {"member": "Rh", "note": "Few or none of the search's random starts led straight to this form, so a lower one may well exist. The grains are distorted even in their middles (an atom's neighbours lie up to 0.13 Å from their places), so the two boundaries interact. ", "r²SCAN": 1.221, "PBEsol": 1.332, "RPBE": 1.09}]}, {"quantity": "the work of separation, in J/m²", "methods_and_checks": [{"for": ["Ag", "Al", "Au", "Cu", "Ir", "Rh"], "about": "DFT at 0 K in the DFT code, on the lowest form that a search with potentials found, but for any that was set aside. r²SCAN relaxed it, and PBEsol and RPBE are single points, scaled to their own bulk volumes. The parted faces keep the boundary's repeat, with no larger reconstruction, and may keep part of the boundary. This sort missed its lab check, of clean boundaries in metals. The median of three of our higher-energy boundaries stood for a polycrystal. The energies were measured hot, and ours are at 0 K. Works of separation are unchecked."}, {"for": ["Ni", "Pd", "Pt"], "about": "DFT at 0 K in the DFT code, on the lowest form that a search with potentials found, but for any that was set aside. The parted faces keep the boundary's repeat, with no larger reconstruction, and may keep part of the boundary. This sort missed its lab check, of clean boundaries in metals. The median of three of our higher-energy boundaries stood for a polycrystal. The energies were measured hot, and ours are at 0 K. Works of separation are unchecked."}], "members": [{"member": "Ag", "note": "A lower candidate was set aside, since its grains had distorted to their middles or its relaxation hadn't ended. The grains are distorted even in their middles (an atom's neighbours lie up to 0.17 Å from their places), so the two boundaries interact. ", "r²SCAN": 1.66, "PBEsol": 1.8, "RPBE": 0.95}, {"member": "Al", "r²SCAN": 1.56, "PBEsol": 1.72, "RPBE": 1.28}, {"member": "Au", "note": "A lower candidate was set aside, since its grains had distorted to their middles or its relaxation hadn't ended. With all its atoms free, the cleaved cell's thin grains or its second boundary changed, and r²SCAN's work of separation was 1.52 J/m². So the half of it around that boundary was held, which can leave the work a few per cent high.", "r²SCAN": 1.62, "PBEsol": 1.81, "RPBE": 0.92}, {"member": "Cu", "note": "With all its atoms free, the cleaved cell's thin grains or its second boundary changed, and r²SCAN's work of separation was 2.59 J/m². So the half of it around that boundary was held, which can leave the work a few per cent high. The grains are distorted even in their middles (an atom's neighbours lie up to 0.14 Å from their places), so the two boundaries interact. ", "r²SCAN": 2.85, "PBEsol": 3.0, "RPBE": 1.99}, {"member": "Ir", "note": "The grains are distorted even in their middles (an atom's neighbours lie up to 0.13 Å from their places), so the two boundaries interact. ", "r²SCAN": 4.39, "PBEsol": 4.66, "RPBE": 3.54}, {"member": "Ni"}, {"member": "Pd"}, {"member": "Pt"}, {"member": "Rh", "note": "Few or none of the search's random starts led straight to this form, so a lower one may well exist. The grains are distorted even in their middles (an atom's neighbours lie up to 0.13 Å from their places), so the two boundaries interact. ", "r²SCAN": 3.88, "PBEsol": 4.2, "RPBE": 3.04}]}, {"quantity": "the excess volume, in Å³/Å²", "methods_and_checks": [{"for": ["Ag", "Al", "Au", "Cu", "Ir", "Rh"], "about": "DFT at 0 K in the DFT code, on the lowest form that a search with potentials found, but for any that was set aside. r²SCAN relaxed it, and PBEsol and RPBE are single points, scaled to their own bulk volumes. The parted faces keep the boundary's repeat, with no larger reconstruction, and may keep part of the boundary. This sort missed its lab check, of clean boundaries in metals. The median of three of our higher-energy boundaries stood for a polycrystal. The energies were measured hot, and ours are at 0 K. Works of separation are unchecked."}, {"for": ["Ni", "Pd", "Pt"], "about": "DFT at 0 K in the DFT code, on the lowest form that a search with potentials found, but for any that was set aside. The parted faces keep the boundary's repeat, with no larger reconstruction, and may keep part of the boundary. This sort missed its lab check, of clean boundaries in metals. The median of three of our higher-energy boundaries stood for a polycrystal. The energies were measured hot, and ours are at 0 K. Works of separation are unchecked."}], "members": [{"member": "Ag", "note": "A lower candidate was set aside, since its grains had distorted to their middles or its relaxation hadn't ended. The grains are distorted even in their middles (an atom's neighbours lie up to 0.17 Å from their places), so the two boundaries interact. ", "r²SCAN": 0.12}, {"member": "Al", "r²SCAN": 0.28}, {"member": "Au", "note": "A lower candidate was set aside, since its grains had distorted to their middles or its relaxation hadn't ended. With all its atoms free, the cleaved cell's thin grains or its second boundary changed, and r²SCAN's work of separation was 1.52 J/m². So the half of it around that boundary was held, which can leave the work a few per cent high.", "r²SCAN": 0.25}, {"member": "Cu", "note": "With all its atoms free, the cleaved cell's thin grains or its second boundary changed, and r²SCAN's work of separation was 2.59 J/m². So the half of it around that boundary was held, which can leave the work a few per cent high. The grains are distorted even in their middles (an atom's neighbours lie up to 0.14 Å from their places), so the two boundaries interact. ", "r²SCAN": 0.1}, {"member": "Ir", "note": "The grains are distorted even in their middles (an atom's neighbours lie up to 0.13 Å from their places), so the two boundaries interact. ", "r²SCAN": 0.22}, {"member": "Ni"}, {"member": "Pd"}, {"member": "Pt"}, {"member": "Rh", "note": "Few or none of the search's random starts led straight to this form, so a lower one may well exist. The grains are distorted even in their middles (an atom's neighbours lie up to 0.13 Å from their places), so the two boundaries interact. ", "r²SCAN": 0.2}]}]}